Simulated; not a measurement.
{"formula": "Cr2Ir3B5", "space_group": "Imm2", "property": "altermagnetism and spin splitting", "method": {"name": "r²SCAN", "program": "dft", "known_error": "Its classing of a given order agreed with a second analysis for all 137 antiferromagnets in our tests, so it is as sure as the calculated order and structure."}, "notes": ["The values leave out spin–orbit coupling.", "The remaining notes are on the crystal's structure and ground state.", "r²SCAN puts the magnetic metals Cr, Fe and Co too low in energy beside many of their compounds, so one that has been made can seem unstable, most of all where that element is among its competing phases.", "r²SCAN can give a metal moments that are too large, or that the real one lacks, and can choose the wrong order."], "caution": "The crystal's structure or ground state is in some doubt; see the notes after the results.", "values": {"is_altermagnet": false, "largest_spin_moment_within_a_sphere_μB": 1.32, "best_other_order_less_best_altermagnet_meV_per_magnetic_atom": -94}, "structure": {"cell": {"a": 2.848, "b": 15.294, "c": 4.577}, "sites": [["Cr", "4d", 0, 0.3454, 0], ["Ir", "2a", 0, 0, 0.4876], ["Ir", "4d", 0, 0.0943, -0.0028], ["B", "2b", 0, 0.5, 0.3322], ["B", "4d", 0, 0.2197, 0.2007], ["B", "4d", 0, 0.221, 0.7997]], "relaxed_in": "r²SCAN", "starting_structure": "a guess, made by putting other elements into another crystal's structure, and relaxing or resizing it with learned potentials"}, "ground_state": {"method": "r²SCAN", "program": "dft", "energy_above_hull_meV_per_atom": 42, "magnetic_order": "antiferromagnetic"}, "notes_on_the_results": {"notes": ["In the calculated order, spins are opposed in all of the Cr–Cr pairs at 2.85 Å and in half at 3.97 Å. The real crystal's pattern can be another.", "It isn't an altermagnet, since a translation takes one spin's atoms to the other's, which makes the two spins' bands the same at every k-point. Of the orders that were searched, the best altermagnet lies 94 meV per Cr higher. That compares the best order of each sort on the structure and k-points of the search's rougher runs, and so leaves out what each gains by relaxing.", "The remaining notes are on the crystal's structure and ground state.", "In its magnetic order, a distortion strains the crystal by up to 0.2%, which is averaged out in the structure that is given."]}}